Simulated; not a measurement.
{"formula": "Na4B2O5", "space_group": "C2/c", "property": "large polarons", "method": {"name": "r²SCAN, by Fröhlich's model and Feynman's solution of it, from the band masses, the Born charges and the vibrations at Γ", "program": "dft", "known_error": "In our tests on six simple semiconductors and halides, the electrons' coupling lay within 20% of the value that follows from measurements in five (listed by Devreese, arXiv:cond-mat/0004497) and was half of it in CuCl (whose measured phonon we took from memory), and holes, edges of d or f bands and compounds of Pb, Bi or Po weren't tested."}, "notes": ["Masses are in electron masses, at the polar phonons' energy from each band edge, and α is the Fröhlich coupling. The model leaves out short-range forces, which can trap a carrier whatever its α.", "Here k is in the reciprocal vectors of the cell that is given.", "The remaining notes are on the crystal's structure and ground state.", "The gap in r²SCAN is typically 20 to 30% too narrow, by our tests."], "caution": "Some of these results are doubtful; see the notes after them.", "structure": {"cell": {"a": 10.605, "b": 7.965, "c": 6.213, "beta": 110.46}, "sites": [["Na", "8f", 0.133, 0.0368, 0.4226], ["Na", "8f", 0.1417, 0.3267, 0.7734], ["B", "8f", 0.0914, 0.3377, 0.1669], ["O", "4e", 0, 0.4279, 0.25], ["O", "8f", 0.0452, 0.197, 0.0397], ["O", "8f", 0.2167, 0.4021, 0.2152]], "relaxed_in": "r²SCAN", "starting_structure": "a measured one from the Crystallography Open Database"}, "values": {"electron_frohlich_coupling": 3.08, "electron_polaron_binding_meV": 182, "electron_polaron_mass_m_e": 1.0, "hole_frohlich_coupling": 16.9, "hole_polaron_binding_meV": null, "hole_polaron_mass_m_e": null, "mean_longitudinal_polar_phonon_meV": 57}, "ground_state": {"method": "r²SCAN", "program": "dft", "energy_above_hull_meV_per_atom": 0, "magnetic_order": "none"}, "notes_on_the_results": {"notes": ["ε∞ is 2.35 and ε₀ is 6.10, and 1/ε∞ − 1/ε₀, as a mean over directions, is 0.260. The longitudinal polar modes that screen most lie between 31 and 176 meV. One mean stands for them only roughly.", "Electrons, at Γ: the conductivity mass is 0.53, and α uses ⟨√m⟩² = 0.53. Summed over the polar modes, α is 3.08, and with a mean phonon of 57 meV the length √(ħ/2mω) is 11.2 Å. The polaron is bound by 182 meV, and its mass is 1.0.", "Holes, at a point near k = (0.19, 0, −0.52): the conductivity mass is 13, and α uses ⟨√m⟩² = 16, over 2 bands. Summed over the polar modes, α is 16.93, and with a mean phonon of 56 meV the length √(ħ/2mω) is 2.1 Å. The polaron is bound by 1860 meV, and its mass is 28000. With the band's anisotropy, the coupling is taken to add to the polaron's mass as α = 18.84 would in a round band. The bands' mixing, which is left out, would make the polaron heavier. By direction and band, the masses run from about 3.8 to 40 or more, so one mass stands for them only roughly. The polaron's binding and mass count as no value, since so strongly coupled a carrier may well trap itself and hop, which a large polaron's model doesn't describe."]}, "run_times": {"this_property": ["r²SCAN DFPT Γ-point phonons, permittivity and Born charges with their ground state (22 atoms, 36 k-points, further k-points of its own for the field's response): 34 s on 16 vCPUs (AMD EPYC).", "r²SCAN single point with band energies, 2 runs (22 atoms, 36 k-points): 11 s (bands at 197 k-points) and 12 s (bands at 105 k-points) on 16 vCPUs (AMD EPYC).", "r²SCAN single point with band energies (22 atoms, 36 k-points, bands at 1 k-point): 8 s on 4 vCPUs (AMD EPYC).", "Together these used 16 vCPU-minutes."]}}